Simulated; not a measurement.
{"formula": "CrTiNbO6", "space_group": "P4_2nm", "property": "Bader charges", "method": {"name": "r²SCAN+U (U = 1 eV on Cr and 1.4 eV on Ti), with Bader's analysis of the density", "program": "our DFT code", "known_error": "In our tests on over 100 crystals, our DFT code's and VASP's mean charges of an element differed by 0.01 e in the median, and by about 0.3 e at most, in perchlorates, where our DFT code's match a calculation with all the electrons."}, "notes": ["A Bader charge is not an oxidation state: in a salt it's usually smaller, and in an alloy it also counts how the atoms share the space.", "Our own script averages the atoms' charges, and gives any maximum of the density on a bond between two like atoms of a non-metal or metalloid to those atoms.", "The remaining notes are on the crystal's structure and ground state.", "In our tests on oxides, the gap in r²SCAN with a U missed measured ones by 0.5 eV on average, and was about as often too wide as too narrow.", "r²SCAN+U can choose the wrong magnetic order, or give one to a crystal that really has none."], "structure": {"cell": {"a": 4.634, "c": 8.995}, "sites": [["Cr", "2a", 0, 0, 0], ["Ti", "2a", 0, 0, 0.3311], ["Nb", "2a", 0, 0, 0.667], ["O", "4c", 0.1943, 0.1943, 0.1685], ["O", "4c", 0.1951, 0.1951, 0.499], ["O", "4c", 0.1984, 0.1984, 0.8318]], "relaxed_in": "r²SCAN+U (U = 1 eV on Cr and 1.4 eV on Ti)", "starting_structure": "a calculated one from the Materials Project"}, "values": {"mean_charges_e": {"Cr": 1.93, "Ti": 2.42, "Nb": 2.91, "O": -1.21}, "mean_basin_volumes_Å3": {"Cr": 7.7, "Ti": 6.8, "Nb": 8.8, "O": 12.2}}, "ground_state": {"method": "r²SCAN+U", "program": "our DFT code", "energy_above_hull_meV_per_atom": 7, "magnetic_order": "antiferromagnetic"}, "run_times": {"this_property": ["Our DFT code, r²SCAN+U single point with Bader charges (36 atoms, 96 k-points, spin-polarised): 68 s on 16 vCPUs (AMD EPYC)."]}}